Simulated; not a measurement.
{"formula": "ZnRhPuO6", "space_group": "P-31c", "property": "refractive index and optical absorption", "method": {"name": "r²SCAN by independent particles, moved to HSE06's gap, without excitons, local fields, phonons or spin–orbit coupling", "program": "dft", "known_error": "We have no test on magnets, and in our tests on 54 other crystals with direct gaps over 1.2 eV, it missed the refractive index measured below the gap by 3% on average."}, "notes": ["Spin–orbit coupling, which is left out, splits a partly filled f shell, and may change the gap and this spectrum markedly.", "The onsets share the error of HSE06's gap. We have no test on such magnets, and in our tests on four magnetic dioxides of actinides HSE06 missed the measured gap by 0.3 eV on average.", "Coordinates of k are in the reciprocal axes of the conventional cell.", "The remaining notes are on the crystal's structure and ground state.", "A partly filled 5f shell has several states in r²SCAN, and a calculation can end in one that is up to 0.1 eV per atom above the lowest, with another gap and another ranking of the magnetic orders.", "r²SCAN puts the filled 5f levels of plutonium too high and the empty ones too low, so the real gap may be much wider than r²SCAN's, as it was by 1.5 to 2 eV in our tests of three dioxides.", "r²SCAN can choose the wrong magnetic order, or give one to a crystal that really has none."], "caution": "Some of these results are doubtful; see the notes after them.", "values": {"refractive_index_at_long_wavelengths": 2.91, "electronic_permittivity": 8.44, "refractive_index_at_589_nm": 3.49, "refractive_index_at_589_nm_by_polarisation": {"across c": 3.69, "along c": 3.05}, "birefringence_at_long_wavelengths": 0.591, "birefringence_at_589_nm": 0.64, "abbe_number": null, "onset_of_direct_absorption_at_1_per_μm_eV": 1.82, "onset_above_band_gap_eV": 0.14, "onset_of_direct_absorption_at_10_per_μm_eV": 1.93, "direct_absorption_at_589_nm_per_μm": 12, "efficiency_of_an_ideal_solar_cell_0.5_μm_thick_by_direct_absorption_percent": 24.0}, "structure": {"cell": {"a": 5.1, "c": 9.225}, "sites": [["Zn", "2b", 0, 0, 0], ["Rh", "2c", "1/3", "2/3", 0.25], ["Pu", "2d", "2/3", "1/3", 0.25], ["O", "12i", 0.0031, 0.3399, 0.1294]], "relaxed_in": "r²SCAN", "starting_structure": "a calculated one from the Alexandria database"}, "ground_state": {"method": "r²SCAN", "program": "dft", "energy_above_hull_meV_per_atom": 107, "magnetic_order": "antiferromagnetic", "kind_of_order_is_decided_in_this_method": false}, "notes_on_the_results": {"notes": ["Every transition is moved up by 0.93 eV, which makes the least direct gap 1.82 eV, as in HSE06. The band gap in HSE06 is 1.68 eV, and without phonons nothing is absorbed between the two.", "The transition across r²SCAN's least direct gap, at a point near k = (0.39, 0.21, 0.35), is weak: its Kane energy 2|p|²/m is 0.01 eV, as a mean over polarisations (0.02 across c and 0.00 along c). No transition at that point up to 3.0 eV higher has a mean Kane energy of 1 eV.", "The polarisations' onsets lie close together: their spread, from where one reaches 1 per μm to where all do, is 0.01 eV.", "Up to 9 eV, the mean ε₂, smoothed by 0.1 eV, has 5 peaks, of which the lowest in energy and the most prominent are 7.8 at 2.4 eV, 7.5 at 4.3 eV, 7.5 at 5.7 eV and 7.6 at 6.2 eV.", "Light of 589 nm lies above the direct gap, so the index there is the real part of a complex one, which we haven't tested and which can change fast with the wavelength. The mean index doesn't rise from 656 nm to 486, where it is 3.75 and 2.76, so it has no Abbe number.", "Sunlight (AM1.5G) offers 23.0 mA/cm² above the band gap of 1.68 eV, of which a film 500 nm thick on a mirror, with no reflection at its front, absorbs 19.0 by direct transitions. With only the radiative loss of a perfect absorber with that gap, a film's efficiency would be 24.0%. That is as uncertain as the absorption near the edge.", "The shift exceeds the gap that it corrects, so the strength of the absorption near the edge is uncertain. Where that absorption is strong, the index is uncertain too, even at long wavelengths. In a magnet one shift for all transitions is crude, and those within an ion's own shell, which colour many such crystals, are missing. With Pu, spin–orbit coupling could lower the edge by anything from almost nothing to about 1.2 eV, and no value from this spectrum is corrected for that. If p, d or f levels of Pu form a band edge, spin–orbit coupling mixes them, which can brighten a weak or forbidden transition, though not one that parity forbids. r²SCAN misplaces the f levels of Pu, so the transitions from or to them are unreliable.", "The remaining notes are on the crystal's structure and ground state.", "The ground state's moments on plutonium are the spins alone, without the orbital moments that spin–orbit coupling brings. The real moments on plutonium, and their order, may be quite different, or they may vanish.", "The magnetic order is undecided, since the lowest states are too close to rank with confidence."]}, "run_times": {"this_property": ["HSE06 single point with band energies, 2 runs (18 atoms, 48 k-points, bands at 4 k-points, spin-polarised): 2.4 to 5.0 min each on 16 vCPUs.", "PBEsol+U single point, 2 runs (18 atoms, 18 k-points, spin-polarised): 32 to 36 s each on 4 vCPUs (Intel Xeon).", "PBEsol+U search for the lowest filling of the orbitals (18 atoms, 18 k-points, spin-polarised, light settings): 75 s on 4 vCPUs (Intel Xeon).", "r²SCAN single point with independent-particle optics, 2 runs (18 atoms, 256 k-points, spin-polarised): 43 s (1 k-point for the optics, 57 empty bands) and 10 min (83 empty bands, k·p interpolation between the k-points) on 16 vCPUs.", "Together these used 5.0 vCPU-hours."]}}